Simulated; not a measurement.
{"step": "RhCl(PF3)2* + Al(CH3)2* → Al(CH3)2Cl* + Rh(PF3)2*", "face": "Rh(100)", "about": "Part of a network of reactions for the thermal atomic layer deposition of Rh on itself. The slab was cut from the crystal at rev-vdW-DF2's lattice (a = 3.811 Å), and is 7.6 Å thick, with its lowest 60% of atoms held. In rev-vdW-DF2 its surface energy is 14% above that of the lowest face that was tried, (111). In rev-vdW-DF2's tests of this slab with Cl, CO and an adatom, a finer k-mesh than the energies' moved an energy of adsorption by up to 0.01 eV (0.6%), a wider cell (where the site was the same) by 0.007 eV (0.4%), and more held layers by 0.02 eV (1.1%), where the percentages are of those energies' mean size.", "method": "Plane-wave PAW DFT in our DFT code. rev-vdW-DF2 made the structures and vibrations, from starts that learned potentials proposed, and r²SCAN+rVV10, optB88-vdW and RPBE are single points on those structures. optB88-vdW is close kin to rev-vdW-DF2, so their agreement shows little, and RPBE has no dispersion, so it binds large fragments too weakly. A star marks what is adsorbed. Each fragment is alone in its cell on a clean face, where a film that grows is crowded and rough. Energies are electronic, with no zero-point energy unless they say so. The slab is Rh125, with its lowest 75 atoms held, in a cell of 1.82 nm² by 25 Å, with a dipole correction. Its k-mesh is 2×2 shifted for structures and 3×3 shifted for energies, which are extrapolated from a Gaussian smearing of 0.2 eV. Each energy had a search for lower electronic states. rev-vdW-DF2's also tested for a magnet, and the other methods have spin only where it found one. Wavenumbers are with the slab held still, so by the reduced mass the stretch of a bond to one of its atoms is too low, by up to about half where that atom is much the lighter. Reactants and products are each at their lowest found, and apart, from runs that aren't among those timed here. For a metal complex that any cycle doses, a whole silane, H2, O2, O3 and N2O, that is only among the forms in which it lands from the gas. Atoms count as bonded within 1.22 times the sum of their covalent radii plus 0.1 Å, and hollows of different stacking aren't told apart.", "search": "The learned potential PET-MAD began 36 scans and 80 guesses with the bonds half made, and refined the lowest, which it also tried at 24 other places. Another learned potential climbed from 32 copies of the lowest tops. DFT tried 1 of the lowest paths, and a lower one may exist. Moves between sites and conformers are taken to be faster than the step. One calculator jumped between all these structures, which is the likely cause of any warning on its trajectory's energy.", "known_errors": ["Against 15 barriers of small molecules on Ru, Rh, Ir and NiAl, derived from measurements (three are those of functionals that match molecular beams, one of them RPBE), the mean absolute error was 0.41 eV (46% of the mean size) in rev-vdW-DF2, 0.50 (55%) in r²SCAN+rVV10, 0.35 (39%) in optB88-vdW and 0.16 (18%) in RPBE. On average rev-vdW-DF2 put the 7 from the gas 0.56 eV (77%) too low, the 5 splittings on the surface 0.29 eV (31%) too low and the 3 recombinations 0.28 eV (22%) too high. In rev-vdW-DF2, 29 differences between them of over 0.2 eV (0.87 on average) were 58% off, and 86% had the right sign. So rev-vdW-DF2 missed our pass mark (0.2 eV and 25%, with differences under 50% off and 85% right in sign). RPBE met it. Trends between faces are barely tested. No measured case had a halogen, a precursor or a large ligand, or was on Mo or a silicide.", "In all 26 whole reactions that were checked against tabulated enthalpies (of metal halides, carbonyls and RuO₄), all four methods put the way from the gaseous precursor to the film too far uphill, by a mean 1.6 to 1.9 eV a molecule (47% to 57% of the mean size). Their spread doesn't show this error, and how it's shared among the steps is unknown.", "A random 162 steps were searched again on PET-MAD alone, about three times as hard and from another seed. In rev-vdW-DF2 its top was over 0.1 eV lower (about 14% of a typical barrier) in 24, and that much higher in 11. Only 10 of the lower ones were converged saddles that lead to the products, and those were at most 0.5 eV lower.", "As a test of the program alone, VASP made r²SCAN+rVV10 single points on the same structures for 1099 steps of smaller fragments without spin. Its barriers differed from our DFT code's by a mean 0.004 eV (0.6% of their mean size), and by at most 0.03."], "outcome": "The top is a saddle that was converged on DFT's forces, with a negative curvature along its mode. DFT relaxations from its two sides gave the structures before and after it. Those could stop at 0.05 eV/Å, so either may be a shelf and no true minimum.", "top_above_the_reactants_eV": {"rev-vdW-DF2": 0.25, "r²SCAN+rVV10": 0.41, "optB88-vdW": 0.21, "RPBE": 0.17, "range": "0.24 eV, 92% of their mean size (0.20 eV without RPBE)"}, "reaction_energy_eV": {"rev-vdW-DF2": -0.12, "r²SCAN+rVV10": -0.25, "optB88-vdW": -0.08, "RPBE": 0.14, "range": "0.39 eV, 264% of their mean size (0.17 eV without RPBE)", "signs": "differ, but only by RPBE's"}, "rates": {"about": "By transition-state theory, at kT/h over the highest in free energy of the top and the two sides, with no tunnelling, diffusion or count of equivalent paths. Where two fragments meet, a constant is per site, and is to be multiplied by both coverages. The adsorbate's atoms vibrate harmonically on a rigid slab, with imaginary modes and those under 50 cm⁻¹ raised to that, which understates the entropy of what is loosely bound.", "°C": [200, 300, 400], "forward": {"rev-vdW-DF2_zero_point_change_to_the_top_eV": 0.0, "rev-vdW-DF2_prefactor_over_the_top_at_300_°C_per_s": "1.4e+12", "log10_rate_constant_per_s": {"rev-vdW-DF2": [9.5, 10.0, 10.3], "r²SCAN+rVV10": [7.8, 8.6, 9.1], "optB88-vdW": [9.9, 10.3, 10.5], "RPBE": [10.4, 10.7, 10.9], "range": [2.6, 2.1, 1.8], "range_without_RPBE": [2.1, 1.7, 1.4]}}, "backward": {"rev-vdW-DF2_zero_point_change_to_the_top_eV": 0.0, "rev-vdW-DF2_prefactor_over_the_top_at_300_°C_per_s": "1.7e+13", "log10_rate_constant_per_s": {"rev-vdW-DF2": [9.3, 10.0, 10.5], "r²SCAN+rVV10": [6.3, 7.5, 8.3], "optB88-vdW": [10.1, 10.7, 11.1], "RPBE": [12.9, 13.0, 13.0], "range": [6.6, 5.5, 4.7], "range_without_RPBE": [3.8, 3.2, 2.8]}}}, "in_rev-vdW-DF2": {"apart": {"RhCl(PF3)2*": "Rh to 4 Rh; Cl to 2 Rh; P to 1 Rh", "Al(CH3)2*": "Al to 4 Rh; C to 1 Rh (×2)", "Al(CH3)2Cl*": "Al to 4 Rh; C to 1 Rh (×2); Cl to 1 Rh", "Rh(PF3)2*": "Rh to 4 Rh; P to 2 Rh (×2)"}, "along_the_path": {"before": {"eV_against_the_top_on_the_structures_mesh": -0.15, "parting_Rh1–Cl2_Å": 2.73, "forming_Cl2–Al11_Å": 3.42, "bonded": "Rh to 4 Rh; Cl to 2 Rh; Al to 4 Rh; C to 1 Rh (×2)"}, "top": {"eV_against_the_top_on_the_structures_mesh": 0.0, "parting_Rh1–Cl2_Å": 3.45, "forming_Cl2–Al11_Å": 2.68, "bonded": "Rh to 4 Rh; Cl to 1 Rh; Al to 4 Rh; C to 1 Rh (×2)"}, "after": {"eV_against_the_top_on_the_structures_mesh": -0.11, "parting_Rh1–Cl2_Å": 3.98, "forming_Cl2–Al11_Å": 2.32, "bonded": "Rh to 4 Rh; Cl to 1 Rh; Al to 4 Rh; C to 1 Rh (×2)"}}, "at_the_top": {"bonds_to_the_slab_Å": {"Rh1–Rh(s)": [2.61, 2.64, 2.66, 2.69], "Cl2–Rh(s)": [2.38], "Al11–Rh(s)": [2.48, 2.49, 2.52, 2.67], "C12–Rh(s)": [2.4], "C16–Rh(s)": [2.45]}, "own_bonds_Å": {"Rh1–P4": 2.19, "F3–P4": 1.58, "P4–F5": 1.58, "P4–F6": 1.58, "Rh1–P8": 2.18, "F7–P8": 1.58, "P8–F9": 1.58, "P8–F10": 1.59, "Cl2–Al11": 2.68, "Al11–C12": 2.05, "Al11–C16": 2.03}, "bader_charge_e": 0.41, "bader_charges_e": {"Rh1": -0.12, "Cl2": -0.53, "F3": -0.8, "P4": 2.4, "F5": -0.79, "F6": -0.81, "F7": -0.8, "P8": 2.39, "F9": -0.79, "F10": -0.81, "Al11": 2.16, "C12": -0.67, "C16": -0.69}, "work_function_eV": {"clean": 5.37, "with_it": 5.23}, "d_band_centre_of_the_bonded_atoms_when_clean_eV": -1.69, "largest_move_of_a_slab_atom_Å": 0.17, "wavenumbers_cm-1": "97i 21 27 29 36 40 48 63 68 82 97 119 119 120 154 157 163 170 181 190 196 200 207 231 238 261 276 327 336 351 356 383 446 480 490 567 587 635 654 778 786 793 801 808 830 1145 1163 1326 1337 1357 1364 2761 2794 2938 2944 3022 3024", "structure_Å": "Rh1 0.00 0.00 1.85; Cl2 1.23 -3.20 2.24; F3 -1.96 -2.33 3.20; P4 -1.57 -0.79 3.15; F5 -1.38 -0.61 4.71; F6 -3.04 -0.19 3.06; F7 2.70 1.37 3.19; P8 1.11 1.37 3.13; F9 0.87 1.25 4.69; F10 0.89 2.94 3.04; Al11 2.73 -5.35 1.70; C12 4.36 -4.42 2.52; H13 3.82 -3.85 3.30; H14 5.11 -3.70 2.12; H15 4.95 -5.24 2.96; C16 1.62 -6.78 2.61; H17 0.93 -7.54 2.15; H18 2.35 -7.38 3.17; H19 0.98 -6.19 3.27; Rh(s) -1.30 1.34 0.02; Rh(s) -1.31 -1.41 0.04; Rh(s) 1.45 1.31 0.04; Rh(s) 1.44 -1.39 0.05; Rh(s) 1.38 -4.09 0.03; Rh(s) 1.41 -6.84 0.16; Rh(s) 4.14 -6.82 -0.02; Rh(s) 4.20 -4.08 0.15"}}, "notes": ["Whatever has over nine atoms other than H is in a wider cell than the rest. Each energy is taken against its own cell's clean slab."], "doubts": ["Some of these results are doubtful; see the notes after them."], "notes_on_the_results": {"doubts": ["RhCl(PF3)2* is 0.17 eV higher in rev-vdW-DF2 in the lowest pose found with no bond past the usual limit.", "Rh(PF3)2* has a ligand that touches its Rh only by another atom than the usual P, which is 3.09 Å away.", "Rh(PF3)2* has a ligand that touches its Rh only by another atom than the usual P, which is 3.09 Å away."]}, "run_times": ["a search for a fragment's poses with the learned potential PET-MAD (135 atoms): 3,887 s on 16 vCPUs (Intel Xeon).", "a search for a step's saddles with the learned potential PET-MAD (144 atoms): 4,466 s on 16 vCPUs (AMD EPYC).", "rev-vdW-DF2 search for a saddle and its ends in our DFT code, with the learned potential PET-MAD choosing the steps (144 atoms): 1,329 s on 16 vCPUs (AMD EPYC).", "rev-vdW-DF2 relaxation of a slab in our DFT code (125 atoms): 209 s on 16 vCPUs (Intel Xeon).", "a run of our DFT code that needed more memory, 2 runs (125 to 144 atoms): 453 to 912 s each on 16 vCPUs (Intel Xeon).", "rev-vdW-DF2 single point on a slab in our DFT code, with a search for lower electronic states, 2 runs (125 to 144 atoms): 1,073 to 1,418 s each on 32 vCPUs (AMD EPYC, Intel Xeon).", "r²SCAN+rVV10 single point on a slab in our DFT code, with a search for lower electronic states, 2 runs (125 to 144 atoms): 561 to 787 s each on 16 vCPUs (Intel Xeon).", "optB88-vdW single point on a slab in our DFT code, with a search for lower electronic states, 2 runs (125 to 144 atoms): 151 to 278 s each on 16 vCPUs (AMD EPYC, Intel Xeon).", "RPBE single point on a slab in our DFT code, with a search for lower electronic states, 2 runs (125 to 144 atoms): 201 to 285 s each on 16 vCPUs (AMD EPYC, Intel Xeon).", "rev-vdW-DF2 single point on a slab in our DFT code, with a search for lower electronic states (125 atoms): 210 s on 16 vCPUs (Intel Xeon).", "searches for saddles and their ends with a learned potential, and not DFT (144 atoms): 37 s on one shared H100.", "rev-vdW-DF2 force constants of an adsorbate by finite differences in our DFT code, 4 runs (144 atoms): 1,178 to 2,340 s each on 16 vCPUs (AMD EPYC, Intel Xeon)."]}